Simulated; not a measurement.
{"formula": "Zr2TeSe2", "space_group": "Immm", "property": "relaxed structure and formation energy", "method": {"name": "r²SCAN+rVV10", "program": "dft"}, "notes": ["A learned potential took the relaxation's first steps, and DFT finished it. No distortion of lower symmetry was looked for, except any that an order of spins or orbitals brings, so the crystal may be unstable against one.", "The values with spin–orbit coupling rest on a further run, with no atom moved. All the others leave it out.", "The hull is built from a list of measured and predicted phases of these elements, in the same method. Most of those were relaxed by a learned potential and then loosely by DFT, which in a few left the potential's cell as it was.", "In our tests the cohesive energies of 22 transition metals missed by 0.4 eV per atom on average, and a compound carries its elements' errors in proportion.", "The states at the Fermi level are averaged over about 0.1 eV.", "The formation energy is relative to ω-Zr (lower in r²SCAN+rVV10 than its usual form), trigonal Te and trigonal Se.", "Our list of phases has no other structure of this formula, so none was compared."], "values": {"formation_energy_eV_per_atom": -1.337, "energy_above_hull_meV_per_atom": 99, "cohesive_energy_eV_per_atom": 5.31, "band_gap_eV": 0.0, "states_at_fermi_level_per_eV_per_atom": 0.5, "unenhanced_sommerfeld_coefficient_mJ_per_K2_per_mol_of_atoms": 1.18, "density_g_per_cm3": 6.26, "volume_Å3_per_atom": 24.85, "magnetic_order": "none", "formation_energy_with_spin_orbit_eV_per_atom": -1.335, "band_gap_with_spin_orbit_eV": 0.0, "states_at_fermi_level_with_spin_orbit_per_eV_per_atom": 0.51, "dimensions_of_bonding": 3, "is_polar": false, "nearest_neighbours_Å": {"Zr–Se": 2.67, "Zr–Te": 2.92}, "neighbours": {"Zr": "4 Se (2 at 2.67 and 2 at 2.72 Å) and 2 Te at 2.92 Å [ZrSe₄Te₂ octahedron, angles 83 to 94°]", "Te": "4 Zr at 2.92 Å", "Se": "4 Zr (2 at 2.67 and 2 at 2.72 Å)"}, "shortest_distances_of_other_pairs_Å": {"Zr–Zr": 3.68}, "lowest_mixture_of_other_formulas": [{"formula": "Zr2Se3", "space_group": "Cc", "share_of_atoms": 0.5, "formation_energy_eV_per_atom": -1.602, "structure_is_by_analogy": true}, {"formula": "ZrTe2", "space_group": "P-3m1", "share_of_atoms": 0.3, "formation_energy_eV_per_atom": -1.057, "structure_is_from": "the Materials Project"}, {"formula": "ZrSe", "space_group": "P-6m2", "share_of_atoms": 0.2, "formation_energy_eV_per_atom": -1.592, "structure_is_from": "the Materials Project"}], "energy_above_that_mixture_meV_per_atom": 99}, "structure": {"cell": {"a": 3.855, "b": 5.317, "c": 12.122}, "sites": [["Zr", "4i", 0, 0, 0.1811], ["Te", "2b", 0, 0.5, 0.5], ["Se", "4j", 0.5, 0, 0.3398]], "relaxed_in": "r²SCAN+rVV10", "before_relaxation": {"source": "a calculated one from the Alexandria database", "space_group": "Immm", "cell": {"a": 3.84, "b": 5.34, "c": 12.309}, "sites": [["Zr", "4i", 0, 0, 0.1816], ["Te", "2b", 0, 0.5, 0.5], ["Se", "4j", 0.5, 0, 0.3412]]}}, "notes_on_the_results": {"notes": ["Through its 2 Te and 4 Se, Zr shares edges with 7 Zr, and corners with 4 Zr (Zr–Se/Te–Zr 169 to 180°).", "No lower state came from starting with parallel or opposed spins."], "on_the_method": {"known_error": "On compounds with a large volume per atom in our tests, it missed measured formation enthalpies by 0.06 eV per atom and volumes by 1.7% on average. Its competing phases and elements may have used any of our builds. Put on one zero, their energies agreed within 0.13 meV per atom in nine of ten, but about one magnetic run in fifty ended in another state."}}, "run_times": {"relaxation_and_ground_state": ["The learned potential PET-MAD, first guess at the structure, which DFT may not use (5 atoms): 17 s on 4 vCPUs (Intel Xeon).", "r²SCAN+rVV10 single point, 10 runs (5 atoms): from 6 s (243 k-points, light settings) to 15 s (243 k-points, spin-polarised, light settings) on 4 vCPUs (AMD EPYC), summing to 1.8 min.", "r²SCAN+rVV10 single point, 4 runs (10 atoms, spin-polarised, light settings): from 8 s (160 k-points) to 10 s (200 k-points) on 16 vCPUs (AMD EPYC), summing to 36 s.", "r²SCAN+rVV10 relaxation (5 atoms, 320 k-points, 5 steps): 11 s on 16 vCPUs (AMD EPYC).", "r²SCAN+rVV10 single point with band energies (5 atoms, 432 k-points, bands at 327 k-points): 9 s on 16 vCPUs (AMD EPYC).", "r²SCAN+rVV10 single point with density of states (5 atoms, 144 k-points, 1,152-point k-mesh for the density of states): 12 s on 4 vCPUs (AMD EPYC).", "r²SCAN+rVV10+SOC single point with density of states (5 atoms, 144 k-points, 1,152-point k-mesh for the density of states): 20 s on 16 vCPUs (AMD EPYC).", "Together these used 30 vCPU-minutes."]}}